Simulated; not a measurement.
{"formula": "AgSc(SO4)2", "space_group": "C2/m", "property": "infrared spectrum", "method": {"name": "r²SCAN, from the harmonic vibrations at Γ and the Born charges", "program": "dft", "known_error": "In our tests of r²SCAN on 200 measured infrared and Raman lines of 41 crystals, half of the frequencies were within 1.6% and nine in ten within 7%, soft ones worst, but no intensity was compared with a measurement."}, "notes": ["By symmetry, the optical modes are 9Ag + 6Bg, seen in Raman spectra alone; and 7Au + 11Bu, seen in infrared spectra alone.", "Only a few kinds of bond are examined in naming a mode's motion, so it may also stretch others.", "The lines are at their harmonic, transverse frequencies. Stability away from Γ wasn't calculated. Intensities are areas, averaged over directions and for a mole of the formula as it's written. A relative one has the largest as 100, and is null where symmetry forbids the line. Brackets give the direction of the field that is absorbed. Only the main shares of the kinetic energy are given.", "The remaining notes are on the crystal's structure and ground state.", "r²SCAN puts Cu's and Ag's filled d levels too high, so such a compound's gap is typically 0.8 to 1.5 eV too narrow, and can close."], "structure": {"cell": {"a": 8.398, "b": 5.345, "c": 7.347, "beta": 92.75}, "sites": [["Ag", "2a", 0, 0, 0], ["Sc", "2c", 0, 0, 0.5], ["S", "4i", 0.3458, 0, 0.2738], ["O", "4i", 0.2309, 0, 0.4206], ["O", "4i", 0.2692, 0, 0.0933], ["O", "8j", 0.0507, 0.2745, 0.7004]], "relaxed_in": "r²SCAN", "starting_structure": "a calculated one from the Alexandria database"}, "values": {"infrared_active_lines": 18, "strongest_line_cm-1": 1016, "its_intensity_km_per_mol": 2979, "total_intensity_km_per_mol": 10472, "highest_polar_longitudinal_frequency_cm-1": 1281, "lines": [{"frequency_cm-1": 29, "symmetry": "Au (∥ b)", "relative_intensity": 0, "raman_active": false, "kinetic_energy": "Ag 68%, O 19%"}, {"frequency_cm-1": 80, "symmetry": "Bu (⊥ b)", "relative_intensity": 1, "raman_active": false, "kinetic_energy": "Ag 68%, O 19%"}, {"frequency_cm-1": 85, "symmetry": "Bg", "relative_intensity": null, "raman_active": true, "kinetic_energy": "O 98%", "motion": "turns SO₄ groups"}, {"frequency_cm-1": 93, "symmetry": "Au (∥ b)", "relative_intensity": 0, "raman_active": false, "kinetic_energy": "O 95%", "motion": "turns SO₄ groups"}, {"frequency_cm-1": 94, "symmetry": "Bu (⊥ b)", "relative_intensity": 0, "raman_active": false, "kinetic_energy": "Ag 45%, O 41%"}, {"frequency_cm-1": 119, "symmetry": "Ag", "relative_intensity": null, "raman_active": true, "kinetic_energy": "O 78%, S 22%", "motion": "shifts SO₄ groups"}, {"frequency_cm-1": 158, "symmetry": "Bg", "relative_intensity": null, "raman_active": true, "kinetic_energy": "O 80%, S 20%", "motion": "shifts SO₄ groups"}, {"frequency_cm-1": 167, "symmetry": "Au (∥ b)", "relative_intensity": 1, "raman_active": false, "kinetic_energy": "O 94%", "motion": "turns SO₄ groups"}, {"frequency_cm-1": 178, "symmetry": "Ag", "relative_intensity": null, "raman_active": true, "kinetic_energy": "O 72%, S 28%", "motion": "shifts SO₄ groups"}, {"frequency_cm-1": 188, "symmetry": "Bu (⊥ b)", "relative_intensity": 0, "raman_active": false, "kinetic_energy": "O 62%, Ag 22%", "motion": "turns SO₄ groups"}, {"frequency_cm-1": 219, "symmetry": "Bg", "relative_intensity": null, "raman_active": true, "kinetic_energy": "O 94%", "motion": "turns SO₄ groups"}, {"frequency_cm-1": 271, "symmetry": "Bu (⊥ b)", "relative_intensity": 25, "raman_active": false, "kinetic_energy": "Sc 69%, O 26%"}, {"frequency_cm-1": 272, "symmetry": "Au (∥ b)", "relative_intensity": 28, "raman_active": false, "kinetic_energy": "Sc 65%, O 34%", "motion": "stretches Sc–O"}, {"frequency_cm-1": 291, "symmetry": "Ag", "relative_intensity": null, "raman_active": true, "kinetic_energy": "O 84%, S 16%", "motion": "turns SO₄ groups"}, {"frequency_cm-1": 369, "symmetry": "Bu (⊥ b)", "relative_intensity": 18, "raman_active": false, "kinetic_energy": "Sc 72%, O 25%", "motion": "stretches Sc–O"}, {"frequency_cm-1": 435, "symmetry": "Ag", "relative_intensity": null, "raman_active": true, "kinetic_energy": "O 100%", "motion": "bends SO₄ groups"}, {"frequency_cm-1": 439, "symmetry": "Bu (⊥ b)", "relative_intensity": 2, "raman_active": false, "kinetic_energy": "O 98%", "motion": "bends SO₄ groups"}, {"frequency_cm-1": 450, "symmetry": "Au (∥ b)", "relative_intensity": 4, "raman_active": false, "kinetic_energy": "O 98%", "motion": "bends SO₄ groups"}, {"frequency_cm-1": 461, "symmetry": "Bg", "relative_intensity": null, "raman_active": true, "kinetic_energy": "O 100%", "motion": "bends SO₄ groups"}, {"frequency_cm-1": 576, "symmetry": "Bu (⊥ b)", "relative_intensity": 6, "raman_active": false, "kinetic_energy": "O 72%, S 27%", "motion": "bends SO₄ groups"}, {"frequency_cm-1": 589, "symmetry": "Ag", "relative_intensity": null, "raman_active": true, "kinetic_energy": "O 74%, S 26%", "motion": "bends SO₄ groups"}, {"frequency_cm-1": 597, "symmetry": "Bg", "relative_intensity": null, "raman_active": true, "kinetic_energy": "O 69%, S 31%", "motion": "bends SO₄ groups"}, {"frequency_cm-1": 605, "symmetry": "Au (∥ b)", "relative_intensity": 0, "raman_active": false, "kinetic_energy": "O 67%, S 28%", "motion": "bends SO₄ groups"}, {"frequency_cm-1": 657, "symmetry": "Bu (⊥ b)", "relative_intensity": 6, "raman_active": false, "kinetic_energy": "O 69%, S 26%", "motion": "bends SO₄ groups"}, {"frequency_cm-1": 658, "symmetry": "Ag", "relative_intensity": null, "raman_active": true, "kinetic_energy": "O 77%, S 23%", "motion": "bends SO₄ groups"}, {"frequency_cm-1": 1011, "symmetry": "Bu (⊥ b)", "relative_intensity": 28, "raman_active": false, "kinetic_energy": "O 85%", "motion": "stretches S–O"}, {"frequency_cm-1": 1014, "symmetry": "Bg", "relative_intensity": null, "raman_active": true, "kinetic_energy": "O 59%, S 41%", "motion": "stretches S–O antisymmetrically"}, {"frequency_cm-1": 1016, "symmetry": "Au (∥ b)", "relative_intensity": 100, "raman_active": false, "kinetic_energy": "O 55%, S 44%", "motion": "stretches S–O antisymmetrically"}, {"frequency_cm-1": 1025, "symmetry": "Ag", "relative_intensity": null, "raman_active": true, "kinetic_energy": "O 85%", "motion": "stretches S–O"}, {"frequency_cm-1": 1052, "symmetry": "Bu (⊥ b)", "relative_intensity": 76, "raman_active": false, "kinetic_energy": "O 70%, S 29%", "motion": "stretches S–O antisymmetrically"}, {"frequency_cm-1": 1070, "symmetry": "Ag", "relative_intensity": null, "raman_active": true, "kinetic_energy": "O 73%, S 27%", "motion": "stretches S–O"}, {"frequency_cm-1": 1202, "symmetry": "Bu (⊥ b)", "relative_intensity": 54, "raman_active": false, "kinetic_energy": "O 59%, S 41%", "motion": "stretches S–O antisymmetrically"}, {"frequency_cm-1": 1265, "symmetry": "Ag", "relative_intensity": null, "raman_active": true, "kinetic_energy": "O 56%, S 44%", "motion": "stretches S–O antisymmetrically"}]}, "ground_state": {"method": "r²SCAN", "program": "dft", "energy_above_hull_meV_per_atom": 15, "magnetic_order": "none"}, "notes_on_the_results": {"notes": ["The Born charges, as means over directions and each element's atoms, are 1.38 for Ag, 4.20 for Sc, 4.18 for S and −1.74 for O. A line's dipole needn't follow from the mean Born charges, since their principal values run from −3.49 to −0.94 for O."]}, "run_times": {"this_property": ["r²SCAN DFPT Γ-point phonons, permittivity and Born charges with their ground state (12 atoms, 63 k-points, further k-points of its own for the field's response): 23 s on 16 vCPUs (AMD EPYC)."]}}